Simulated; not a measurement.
{"formula": "C15H13ClN2O", "space_group": "P2_1", "property": "Bader charges", "method": {"name": "r²SCAN+rVV10, with Bader's analysis of the density", "program": "our DFT code", "known_error": "In our tests on over 100 crystals, our DFT code's and VASP's mean charges of an element differed by 0.01 e in the median, and by about 0.3 e at most, in perchlorates, where our DFT code's match a calculation with all the electrons."}, "notes": ["Sites are numbered by element in the order of the structure's list, and are given only where an element's atoms differ by 0.05 e or more.", "A Bader charge is not an oxidation state: in a salt it's usually smaller, and in an alloy it also counts how the atoms share the space.", "Our own script averages the atoms' charges, and gives any maximum of the density on a bond between two like atoms of a non-metal or metalloid to those atoms.", "The remaining notes are on the crystal's structure and ground state.", "In a crystal of molecules, the gap in r²SCAN+rVV10 was typically 35 to 45% narrower than by G₀W₀ in our tests."], "structure": {"cell": {"a": 6.511, "b": 7.818, "c": 12.74, "beta": 100.1}, "sites": [["C", "2a", 0.0347, 0.0079, 0.1542], ["C", "2a", 0.097, 0.9097, 0.2446], ["C", "2a", 0.1742, 0.0351, 0.0848], ["C", "2a", 0.179, 0.5, 0.5407], ["C", "2a", 0.2804, 0.7792, 0.6973], ["C", "2a", 0.2976, 0.8393, 0.2657], ["C", "2a", 0.3006, 0.3654, 0.2468], ["C", "2a", 0.3493, 0.8734, 0.7894], ["C", "2a", 0.3508, 0.6289, 0.5295], ["C", "2a", 0.3662, 0.7372, 0.3613], ["C", "2a", 0.3729, 0.9643, 0.1031], ["C", "2a", 0.3694, 0.2709, 0.3386], ["C", "2a", 0.4207, 0.7268, 0.6326], ["C", "2a", 0.4334, 0.8653, 0.1935], ["C", "2a", 0.4412, 0.4168, 0.1825], ["H", "2a", -0.0104, 0.8848, 0.2989], ["H", "2a", 0.0547, 0.1545, 0.5394], ["H", "2a", 0.1203, 0.5631, 0.8629], ["H", "2a", 0.1288, 0.9551, 0.4896], ["H", "2a", 0.1167, 0.7455, 0.6759], ["H", "2a", 0.1372, 0.3994, 0.2251], ["H", "2a", 0.2393, 0.9133, 0.8395], ["H", "2a", 0.2599, 0.2298, 0.3887], ["H", "2a", 0.3863, 0.4913, 0.1113], ["H", "2a", 0.4116, 0.31, 0.7901], ["H", "2a", 0.4781, 0.9871, 0.0475], ["H", "2a", 0.4828, 0.5514, 0.5134], ["H", "2a", 0.497, 0.6504, 0.359], ["O", "2a", 0.2262, 0.363, 0.5874], ["N", "2a", 0.017, 0.0422, 0.5002], ["N", "2a", 0.2782, 0.747, 0.4431], ["Cl", "2a", 0.0966, 0.1611, 0.9729]], "relaxed_in": "r²SCAN+rVV10", "starting_structure": "a measured one from the Crystallography Open Database"}, "values": {"mean_charges_e": {"C": 0.16, "H": 0.13, "O": -1.26, "N": -1.31, "Cl": -0.26}, "charges_of_unlike_sites_e": {"C1": 0.01, "C2": -0.04, "C3": 0.04, "C4": 1.55, "C5": -0.05, "C6": 0.0, "C7": -0.03, "C8": -0.05, "C9": 0.37, "C10": 0.75, "C11": 0.02, "C12": -0.04, "C13": -0.02, "C14": -0.02, "C15": -0.03, "H1": 0.12, "H2": 0.5, "H3": 0.07, "H4": 0.48, "H5": 0.05, "H6": 0.05, "H7": 0.05, "H8": 0.05, "H9": 0.04, "H10": 0.08, "H11": 0.06, "H12": 0.04, "H13": 0.07, "N1": -1.35, "N2": -1.26}, "mean_basin_volumes_Å3": {"C": 10.0, "H": 6.2, "O": 16.4, "N": 15.4, "Cl": 32.6}}, "ground_state": {"method": "r²SCAN+rVV10", "program": "our DFT code", "energy_above_hull_meV_per_atom": 229, "magnetic_order": "none"}, "notes_on_the_results": {"notes": ["The basins leave out 3% of the cell, where the density is under 0.001 electrons per bohr³.", "The remaining notes are on the crystal's structure and ground state.", "Its volume ends 7% smaller than in the measured structure from which it began. The calculation leaves out thermal and zero-point expansion."]}, "run_times": {"this_property": ["Our DFT code, r²SCAN+rVV10 single point with Bader charges (64 atoms, 75 k-points): 43 s on 16 vCPUs (AMD EPYC)."]}}